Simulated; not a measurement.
{"subject": "A step of wet etching: the Ge–Si bond of GeH₂(SiH₃)–SiH₃, attacked in water by H₂O₂, as an oxidant, with 3 further water molecules", "context": "The cluster is a free molecule that stands for one site of SiGe, with no lattice to hold it. The etchant is met in peroxide baths. Clusters and etchants are crossed systematically, so this needn't be a workable etch, and one step's rate isn't a film's etch rate.", "cluster_smiles": "[SiH3][GeH2:1][SiH3:2]", "etchant_smiles": "[OH:3][OH:4]", "numbered_atoms": "1 is the centre, 2 leaves it, and 3 or an atom like it attacks, and parts from 4. Protons on N, O, S and halogens are free to move, so the names are of the starting forms.", "total_charge": 0, "method": {"search": "A learned potential (OrbMol-v2), with a correction for the solvent that we fitted to DFT, searched at random for the complexes, intermediates and saddles, with protons passing directly or by way of the other molecules. It kept only paths on which the named etchant breaks the named bond, though a water may bind the centre too, and which leave the cluster's other bonds whole. So an attack by another of the molecules, on another bond or on a capping group may be faster. Most of that search ran on a quicker network that we taught to copy the potential, which then refined the lowest. All structures are closed shells, so no path by way of radicals, or of the solid's own electrons and holes, was searched.", "structures_and_vibrations": "B3LYP-D4 in PySCF, in a C-PCM continuum of water with SMD's radii (but at least 2 Å for metals), then converged the lowest candidates, followed each saddle downhill to both its ends by relaxations in short steps, and gave the vibrations, by differences of its forces. Its basis is def2-SVP on H to F, and def2-TZVP on heavier atoms without the main groups' f functions, with diffuse functions on N, chalcogens and halogens. Every structure, vibration and energy here is from DFT or beyond. ", "energies": "Final energies are single points by PySCF, in the def2-TZVPD basis with density fitting, in SMD's continuum of water at 25 °C, with SMD18's radii for Br and I and at least 2 Å for each metal. Elements past Kr have def2's scalar-relativistic core potentials, and there is no other relativity, no spin–orbit coupling and no counterpoise correction. The second continuum is C-PCM, with 1.2 times the van der Waals radii (1.32 Å for H, and at least 2.4 Å for metals) and no surface tensions. The values in a vacuum are on the same structures. There most ions with two or more negative charges don't bind their last electrons, which only the basis holds in. CCSD(T) is a composite estimate of its basis limit in a vacuum, with ωB97M-V's solvation energy added: Hartree–Fock in quadruple zeta, MP2's correlation extrapolated from triple and quadruple zeta (both by PySCF), and Psi4's DLPNO-CCSD(T) less its local MP2 in triple zeta, with its normal cut-offs, but for a tight one on pairs and looser ones on triples. The bases are jun-cc-pV(n+d)Z for H, B to F and Al to Cl, cc-pwCVnZ for the d block, and aug-cc-pwCVnZ less its highest diffuse shell for the heavier p block, with core potentials from Cu on. The d block's outer cores and the heavier p block's d shells are correlated, and other cores are frozen. On 14 small reactions of ours, the local approximation was 0.014 eV (0.6% of their mean size) from canonical CCSD(T) on average, and at most 0.04 eV (3%), and bound every complex a little too weakly.", "charges_and_bond_orders": "Charges, Wiberg's bond orders (both in intrinsic atomic orbitals) and frontier levels are ωB97M-V's in SMD. Atoms are numbered by their lines in that point's own structure, and angles are in degrees.", "free_energies": "A free energy adds to each method's energy the zero-point and thermal terms of a rigid rotor and harmonic oscillator, with Grimme's free-rotor entropy for soft modes, at 1 mol/L. Each state is the lowest arrangement that was found for it, with no symmetry number or entropy of conformers, so values are for one bond. Changes of conformer and of hydrogen bonds, the moves of protons away from an intermediate's centre or within the reactants' and products' complexes, and a metal's uptake of water are all taken to be fast.", "barriers_and_rates": "The barrier is the largest rise in free energy along the path, from the separate reactants, their complex, or any intermediate that is reached before that rise's top. B3LYP-D4, with estimated thermal terms, judges which minima off the path are so reached. But where such a minimum seemed deep enough to raise the barrier, and its way in lay within about 30 kJ/mol of that top, ωB97M-V at 25 °C settles it for all methods. Every method's barrier is along the path that is lowest by ωB97M-V, which needn't be its own lowest. Rates are Eyring's, with no tunnelling or recrossing. The continuum is that of pure water at 25 °C at every temperature, which is a rough stand-in for a hot or concentrated bath, and its own entropy is counted in the energy. Bringing molecules together costs a gas's entropy here, so a barrier from the separate reactants probably grows too fast with temperature, by roughly 15 kJ/mol in 100 K, and these rates give no reliable activation energy."}, "known_errors": "These calculations missed their check against measurements, in every method. On 31 measured rates of molecules in water, ωB97M-V's barriers are 13 kJ/mol (17%) off on average, which is over a hundredfold in rate. It orders 49 of 53 clearly different pairs of molecules' rates rightly, but its differences are about as far off as the measured ones are large. Against 19 etch rates of Si, Ge and their compounds, each taken as one site's barrier, it's 27 kJ/mol (30%) off, and orders only 16 of 21 clear pairs rightly, so it doesn't predict selectivities. Its 22 activation energies are 30 kJ/mol (51%) too low on average. No molecule tested an oxidation, fluoride's attack on Si, or any bond of Si or Ge but Si–O, and nothing tested HfO₂, ZrO₂, a low-k film or any III–V compound but AlN. For bonds of Ge, ωB97M-V rightly makes SiGe slower than Si in TMAH, but with a barrier 40 kJ/mol (46%) too high. That of Ge in H₂O₂ is 57 (83%) too high, which wrongly makes it slower than Si there, though it really etches far faster. In our oxidations by peroxides, ωB97M-V is on average 14 kJ/mol (about 12% of the barrier) above CCSD(T) at 100 highest saddles whose O–O is over 1.7 Å, by up to 49, but on average level with it at 292 shorter ones. So a barrier with a long O–O is probably too high, and its choice between two mechanisms with unlike O–O lengths is unreliable. The products' complex is the lowest oxidised form that was found, which may lie further steps beyond the last saddle. In our own tests, three new searches in place of the one, with an earlier and less thorough way of following them up, moved 102 barriers by 4 kJ/mol (6%) on average, 13 of them by over 10, and by at most 26. Converging and vibrating the structures again in a triple-zeta basis on every atom moved 21 smaller cases' barriers by 1.2 kJ/mol (1.4%) on average, and by at most 4. The forces leave out the grid's response. Adding it, on a finer grid, moved 34 structures' free energies by 0.3 kJ/mol on average (0.4% of a typical barrier), and by at most 3.", "separate_reactants": {"about": "The zero of every level is the cluster alone at 1 mol/L, and the etchant together with its waters at 1 mol/L, each in the continuum.", "cluster": {"centre": "Ge2", "centre's_charge": 0.05, "centre's_neighbours": [{"atoms": "Ge2–Si3", "group": "SiH₃, which leaves", "length_ang": 2.391, "bond_order": 1.0, "charge": 0.44}, {"atoms": "Ge2–Si1", "group": "SiH₃", "length_ang": 2.391, "bond_order": 1.0, "charge": 0.44, "angle_from_the_leaving_atom": 111}, {"atoms": "Ge2–H7", "group": "H", "length_ang": 1.545, "bond_order": 0.97, "charge": -0.07, "angle_from_the_leaving_atom": 109}, {"atoms": "Ge2–H8", "group": "H", "length_ang": 1.545, "bond_order": 0.97, "charge": -0.07, "angle_from_the_leaving_atom": 109}], "highest_filled_eV": -9.633, "lowest_empty_eV": 1.108}, "etchant_with_its_waters": {"molecules": "H₂O₂ + 3 H₂O", "highest_filled_eV": -10.452}}, "mechanism": "oxidation in several steps", "lowest_path_found": [{"point": "the reactants' complex", "molecules": "GeSi₂H₈ + H₂O₂ + 3 H₂O", "free_energy_at_25_C_kJ_per_mol": {"ωB97M-V": 29.4, "PBE0-D3(BJ)": 27.9, "r²SCAN-D4": 29.3, "LC-ωPBE-D3(BJ)": 28.8, "CCSD(T)": 32.1, "ωB97M-V in C-PCM": 38.5}, "energy_without_thermal_terms_by_ωB97M-V_kJ_per_mol": -20.1, "centre": "Ge2", "centre's_charge": 0.05, "centre's_neighbours": [{"atoms": "Ge2–Si3", "group": "SiH₃, which leaves", "length_ang": 2.391, "bond_order": 1.0, "charge": 0.43}, {"atoms": "Ge2–Si1", "group": "SiH₃", "length_ang": 2.391, "bond_order": 1.0, "charge": 0.43, "angle_from_the_leaving_atom": 111}, {"atoms": "Ge2–H12", "group": "H", "length_ang": 1.545, "bond_order": 0.97, "charge": -0.07, "angle_from_the_leaving_atom": 109}, {"atoms": "Ge2–H13", "group": "H", "length_ang": 1.543, "bond_order": 0.96, "charge": -0.07, "angle_from_the_leaving_atom": 110}]}, {"point": "saddle 1", "what": "Between the two ends of its descents, Si3–O5 forms, H20 moves from O7 to O6 and H21 moves from O5 to O7.", "unstable_mode_per_cm": "322i", "that_mode_mostly_changes": ["O7–H20", "O6–H20"], "free_energy_at_25_C_kJ_per_mol": {"ωB97M-V": 100.4, "PBE0-D3(BJ)": 91.6, "r²SCAN-D4": 80.3, "LC-ωPBE-D3(BJ)": 101.1, "CCSD(T)": 114.7, "ωB97M-V in C-PCM": 109.5}, "energy_without_thermal_terms_by_ωB97M-V_kJ_per_mol": 51.7, "note": "By ωB97M-V, with the thermal terms, it lies under a neighbouring minimum, and so is no barrier from that side.", "centre": "Ge2", "centre's_charge": 0.01, "centre's_neighbours": [{"atoms": "Ge2–Si3", "group": "SiH₃(O), which leaves", "length_ang": 2.412, "bond_order": 0.92, "charge": 0.54}, {"atoms": "Ge2–Si1", "group": "SiH₃", "length_ang": 2.393, "bond_order": 1.01, "charge": 0.42, "angle_from_the_leaving_atom": 110}, {"atoms": "Ge2–H12", "group": "H", "length_ang": 1.548, "bond_order": 0.96, "charge": -0.09, "angle_from_the_leaving_atom": 118}, {"atoms": "Ge2–H13", "group": "H", "length_ang": 1.551, "bond_order": 0.96, "charge": -0.08, "angle_from_the_leaving_atom": 109}], "other_changing_bonds": [{"atoms": "Si3–O5", "length_ang": 2.046, "bond_order": 0.27}, {"atoms": "O5–H21", "length_ang": 1.561, "bond_order": 0.17}, {"atoms": "O6–H20", "length_ang": 1.139, "bond_order": 0.49}, {"atoms": "O7–H20", "length_ang": 1.295, "bond_order": 0.34}, {"atoms": "O7–H21", "length_ang": 1.024, "bond_order": 0.67}], "other_imaginary_modes_counted_as_real_per_cm": ["14i"]}, {"point": "intermediate 1", "what": "an intermediate with the bond whole", "molecules": "GeSi₂H₉O₂⁻ + H₃O⁺ + 2 H₂O", "free_energy_at_25_C_kJ_per_mol": {"ωB97M-V": 104.5, "PBE0-D3(BJ)": 96.4, "r²SCAN-D4": 85.3, "LC-ωPBE-D3(BJ)": 105.9, "CCSD(T)": 118.3, "ωB97M-V in C-PCM": 114.1}, "energy_without_thermal_terms_by_ωB97M-V_kJ_per_mol": 50.4, "centre": "Ge2", "centre's_charge": 0.0, "centre's_neighbours": [{"atoms": "Ge2–Si3", "group": "SiH₃(O), which leaves", "length_ang": 2.413, "bond_order": 0.92, "charge": 0.55}, {"atoms": "Ge2–Si1", "group": "SiH₃", "length_ang": 2.393, "bond_order": 1.01, "charge": 0.42, "angle_from_the_leaving_atom": 110}, {"atoms": "Ge2–H12", "group": "H", "length_ang": 1.552, "bond_order": 0.96, "charge": -0.08, "angle_from_the_leaving_atom": 109}, {"atoms": "Ge2–H13", "group": "H", "length_ang": 1.548, "bond_order": 0.96, "charge": -0.09, "angle_from_the_leaving_atom": 118}]}, {"point": "saddle 2", "what": "Between the two ends of its descents, Ge2–O5 forms, Ge2–Si3 breaks, O4–O5 breaks, H20 moves from O6 to O4 and H23 moves from O8 to O6.", "unstable_mode_per_cm": "318i", "that_mode_mostly_changes": ["O4–O5", "Ge2–O5"], "free_energy_at_25_C_kJ_per_mol": {"ωB97M-V": 131.7, "PBE0-D3(BJ)": 115.7, "r²SCAN-D4": 87.9, "LC-ωPBE-D3(BJ)": 148.8, "CCSD(T)": 133.8, "ωB97M-V in C-PCM": 138.9}, "energy_without_thermal_terms_by_ωB97M-V_kJ_per_mol": 80.0, "centre": "Ge2", "centre's_charge": -0.08, "centre's_neighbours": [{"atoms": "Ge2–Si3", "group": "SiH₃(O), which leaves", "length_ang": 2.578, "bond_order": 0.6, "charge": 0.76}, {"atoms": "Ge2–Si1", "group": "SiH₃", "length_ang": 2.397, "bond_order": 1.01, "charge": 0.39, "angle_from_the_leaving_atom": 115}, {"atoms": "Ge2–O5", "group": "O(O)(Si)", "length_ang": 2.695, "bond_order": 0.12, "charge": -0.55, "hydrogen_bonds_accepted": 1, "angle_from_the_leaving_atom": 39}, {"atoms": "Ge2–H12", "group": "H", "length_ang": 1.563, "bond_order": 0.95, "charge": -0.11, "angle_from_the_leaving_atom": 121}, {"atoms": "Ge2–H13", "group": "H", "length_ang": 1.567, "bond_order": 0.95, "charge": -0.11, "angle_from_the_leaving_atom": 105}], "other_changing_bonds": [{"atoms": "O4–O5", "length_ang": 1.572, "bond_order": 0.87}, {"atoms": "O4–H20", "length_ang": 1.696, "bond_order": 0.11}, {"atoms": "O6–H23", "length_ang": 1.435, "bond_order": 0.24}, {"atoms": "O8–H23", "length_ang": 1.063, "bond_order": 0.59}]}, {"point": "the products' complex", "molecules": "GeSi₂H₈O + 4 H₂O", "free_energy_at_25_C_kJ_per_mol": {"ωB97M-V": -397.7, "PBE0-D3(BJ)": -379.4, "r²SCAN-D4": -388.9, "LC-ωPBE-D3(BJ)": -391.0, "CCSD(T)": -399.9, "ωB97M-V in C-PCM": -391.3}, "energy_without_thermal_terms_by_ωB97M-V_kJ_per_mol": -450.9, "centre": "Ge2", "centre's_charge": 0.65, "centre's_neighbours": [{"atoms": "Ge2–Si3", "group": "SiH₃(O), which leaves", "length_ang": 3.195, "bond_order": 0, "charge": 1.02}, {"atoms": "Ge2–Si1", "group": "SiH₃", "length_ang": 2.393, "bond_order": 0.97, "charge": 0.43}, {"atoms": "Ge2–O4", "group": "O(Si)", "length_ang": 1.844, "bond_order": 0.67, "charge": -0.97, "hydrogen_bonds_accepted": 1}, {"atoms": "Ge2–H12", "group": "H", "length_ang": 1.542, "bond_order": 0.94, "charge": -0.08}, {"atoms": "Ge2–H13", "group": "H", "length_ang": 1.537, "bond_order": 0.95, "charge": -0.08}], "imaginary_modes_counted_as_real_per_cm": ["6i"]}], "barrier": {"at_25_C_kJ_per_mol": {"ωB97M-V": 131.7, "PBE0-D3(BJ)": 115.7, "r²SCAN-D4": 87.9, "LC-ωPBE-D3(BJ)": 148.8, "CCSD(T)": 133.8, "ωB97M-V in C-PCM": 138.9}, "range_over_the_methods_kJ_per_mol": 60.9, "that_range_as_percent_of_ωB97M-V's_barrier": 46, "by_ωB97M-V_it_runs": "from the separate reactants to saddle 2", "its_parts_by_ωB97M-V_kJ_per_mol": {"energy_in_a_vacuum": 67.7, "the_continuum": 12.4, "zero_point_energy": -2.1, "thermal_enthalpy": -2.9, "minus_T_times_entropy": 56.6}, "the_same_rise_by_the_structures'_B3LYP-D4_kJ_per_mol": 129.9}, "rates": [{"celsius": 25, "barrier_by_ωB97M-V_kJ_per_mol": 131.7, "log10_of_the_rate_per_second_with_1_mol_per_L_of_etchant": {"ωB97M-V": -10.3, "PBE0-D3(BJ)": -7.5, "r²SCAN-D4": -2.6, "LC-ωPBE-D3(BJ)": -13.3, "CCSD(T)": -10.7, "ωB97M-V in C-PCM": -11.5}, "log10_of_the_dilute_rate_constant_from_the_separate_reactants_by_ωB97M-V_L_per_mol_s": -10.3}, {"celsius": 80, "barrier_by_ωB97M-V_kJ_per_mol": 142.7, "log10_of_the_rate_per_second_with_1_mol_per_L_of_etchant": {"ωB97M-V": -8.2, "PBE0-D3(BJ)": -5.9, "r²SCAN-D4": -1.8, "LC-ωPBE-D3(BJ)": -10.8, "CCSD(T)": -8.6, "ωB97M-V in C-PCM": -9.3}}], "another_path": {"mechanism": "oxidation in one step", "points": ["the reactants' complex", {"point": "saddle 3", "what": "Between the two ends of its descents, Ge2–O5 forms, Si3–O5 forms, Ge2–Si3 breaks, O4–O5 breaks, H20 moves from O6 to O4, H21 moves from O5 to O7, H22 moves from O7 to O8 and H23 moves from O8 to O6.", "unstable_mode_per_cm": "514i", "that_mode_mostly_changes": ["O4–O5", "Ge2–O5"], "free_energy_at_25_C_kJ_per_mol": {"ωB97M-V": 141.1, "PBE0-D3(BJ)": 121.2, "r²SCAN-D4": 86.0, "LC-ωPBE-D3(BJ)": 161.7, "CCSD(T)": 142.0, "ωB97M-V in C-PCM": 148.3}, "energy_without_thermal_terms_by_ωB97M-V_kJ_per_mol": 92.2, "centre": "Ge2", "centre's_charge": 0.0, "centre's_neighbours": [{"atoms": "Ge2–Si3", "group": "SiH₃(O), which leaves", "length_ang": 2.527, "bond_order": 0.68, "charge": 0.7}, {"atoms": "Ge2–Si1", "group": "SiH₃", "length_ang": 2.397, "bond_order": 1.0, "charge": 0.42, "angle_from_the_leaving_atom": 104}, {"atoms": "Ge2–O5", "group": "O(O)(Si)", "length_ang": 2.606, "bond_order": 0.18, "charge": -0.57, "hydrogen_bonds_accepted": 1, "angle_from_the_leaving_atom": 41}, {"atoms": "Ge2–H12", "group": "H", "length_ang": 1.552, "bond_order": 0.95, "charge": -0.1, "angle_from_the_leaving_atom": 127}, {"atoms": "Ge2–H13", "group": "H", "length_ang": 1.556, "bond_order": 0.95, "charge": -0.1, "angle_from_the_leaving_atom": 105}], "other_changing_bonds": [{"atoms": "Si3–O5", "length_ang": 1.786, "bond_order": 0.47}, {"atoms": "O4–O5", "length_ang": 1.655, "bond_order": 0.78}, {"atoms": "O6–H23", "length_ang": 1.411, "bond_order": 0.26}, {"atoms": "O7–H22", "length_ang": 1.445, "bond_order": 0.24}, {"atoms": "O8–H22", "length_ang": 1.057, "bond_order": 0.6}, {"atoms": "O8–H23", "length_ang": 1.072, "bond_order": 0.57}]}, "the products' complex"], "barrier_at_25_C_kJ_per_mol": {"ωB97M-V": 141.1, "PBE0-D3(BJ)": 121.2, "r²SCAN-D4": 86.0, "LC-ωPBE-D3(BJ)": 161.7, "CCSD(T)": 142.0, "ωB97M-V in C-PCM": 148.3}}, "net_reaction": {"about": "That bond's reaction with the neutral reagent, between separate molecules in the continuum with no explicit water, each at 1 mol/L but for water, which is pure. The path's own products may differ from these, as by taking up water. Against eight measured equilibria, ωB97M-V's net reactions are 28 kJ/mol (109%) too favourable for the four in which HF replaces a borate's OH, and 6 (47%) off on average for the rest.", "smiles": "OO + [SiH3][GeH2][SiH3] >> O + [SiH3][O][GeH2][SiH3]", "free_energy_at_25_C_kJ_per_mol": {"ωB97M-V": -418.4, "PBE0-D3(BJ)": -397.1, "r²SCAN-D4": -407.7, "LC-ωPBE-D3(BJ)": -411.7, "CCSD(T)": -424.4, "ωB97M-V in C-PCM": -416.4}, "energy_without_thermal_terms_by_ωB97M-V_kJ_per_mol": -433.1}, "other_saddles_or_held_points": {"about": "These are the structures' own B3LYP-D4 energies, with no thermal terms, above the reactants' complex. None is on the paths above.", "list": [{"between": ["the products' complex", "an intermediate with the bond broken and nothing in its place"], "is_a_saddle": true, "energy_kJ_per_mol": 103.9, "changing_bonds_ang": ["Ge–O 2.89", "O–O 1.60", "O–H 1.05", "O–H 1.46"]}, {"between": ["intermediate 1", "an intermediate with the bond broken and nothing in its place"], "is_a_saddle": true, "energy_kJ_per_mol": 112.4, "changing_bonds_ang": ["Ge–Si 3.35"]}, {"between": ["the reactants' complex", "an intermediate with the bond broken and nothing in its place"], "is_a_saddle": true, "energy_kJ_per_mol": 112.9, "changing_bonds_ang": ["Ge–Si 3.04", "O–H 1.43", "O–H 1.07"]}]}, "starts_in_the_search": 6939, "series": ["Ge–SiH₃, with H or SiH₃ on the centre, in which what changes is the number of SiH₃ groups on the centre", "Ge(SiH₃)–SiH₃, with H or OH on the centre, in which what changes is the number of OH groups on the centre", "Ge(SiH₃)–SiH₃, with H or F on the centre, in which what changes is the number of F groups on the centre", "MH₂ with two M′H₃ groups, one of which leaves, in which what changes is the elements M and M′", "GeH₂(SiH₃)–SiH₃ with each etchant"], "structures_ang": {"the separate cluster": ["Si -1.481 -1.152 -0.720", "Ge -0.502 0.791 0.270", "Si 1.864 0.550 0.514", "H -1.223 -2.344 0.131", "H -2.951 -0.991 -0.875", "H -0.888 -1.396 -2.061", "H -0.806 2.025 -0.609", "H -1.141 1.042 1.655", "H 2.465 1.764 1.126", "H 2.170 -0.618 1.382", "H 2.494 0.328 -0.813"], "the reactants' complex": ["Si -0.476 -1.423 -1.887", "Ge -0.956 0.918 -1.961", "Si 1.064 2.190 -2.101", "O -2.158 -0.342 2.623", "O -2.078 -1.212 1.472", "O 1.780 -0.154 1.385", "O -0.355 1.538 1.935", "O 0.278 -2.392 2.052", "H 0.596 -1.697 -0.898", "H -1.677 -2.221 -1.530", "H 0.002 -1.866 -3.224", "H -1.841 1.225 -3.190", "H -1.753 1.343 -0.709", "H 1.981 1.807 -0.995", "H 1.749 1.916 -3.392", "H 0.795 3.649 -2.009", "H 0.893 -1.664 1.801", "H 0.435 0.998 1.700", "H 2.591 0.037 1.882", "H 2.044 -0.124 0.451", "H -0.645 1.933 1.098", "H -1.244 -1.727 1.652", "H 0.504 -3.127 1.462", "H -1.530 0.395 2.380"], "saddle 1": ["Si -2.080 2.326 -0.845", "Ge -1.761 -0.045 -0.773", "Si 0.042 -0.682 -2.242", "O 2.536 -0.987 -0.754", "O 1.128 -0.712 -0.508", "O 0.675 -0.435 3.091", "O 0.626 -2.260 1.490", "O 1.253 1.258 1.276", "H -0.950 3.012 -0.156", "H -3.340 2.761 -0.181", "H -2.113 2.816 -2.249", "H -1.638 -0.435 0.720", "H -3.075 -0.695 -1.278", "H 0.436 -2.111 -2.404", "H 1.051 0.331 -2.679", "H -0.846 -0.590 -3.499", "H 0.581 1.937 1.105", "H -0.267 -2.634 1.413", "H 1.422 -0.536 3.707", "H 0.635 -1.342 2.403", "H 0.785 -1.718 0.635", "H 1.172 0.598 0.524", "H 0.906 0.340 2.448", "H 2.825 -0.195 -1.243"], "intermediate 1": ["Si -1.430 1.171 -2.675", "Ge 0.058 -0.509 -1.841", "Si -1.137 -1.996 -0.362", "O -0.708 -1.291 2.417", "O -0.268 -0.887 1.089", "O -0.296 1.737 1.271", "O 2.340 -0.709 1.420", "O 2.181 1.781 1.483", "H -0.858 1.947 -3.809", "H -2.708 0.566 -3.137", "H -1.756 2.137 -1.588", "H 0.561 -1.318 -3.065", "H 1.297 0.231 -1.280", "H -0.468 -3.180 0.250", "H -2.425 -1.570 0.269", "H -1.783 -2.749 -1.546", "H 1.121 1.867 1.393", "H 2.802 -1.026 0.628", "H -0.635 2.150 0.461", "H -0.382 0.740 1.137", "H 1.360 -0.879 1.251", "H 2.443 2.120 2.357", "H 2.349 0.732 1.467", "H -1.657 -1.066 2.406"], "saddle 2": ["Si 1.560 2.157 0.485", "Ge 1.739 0.740 -1.441", "Si -0.494 0.133 -2.579", "O -1.891 -1.326 -0.587", "O -0.560 -0.587 -0.976", "O -2.271 -0.014 1.719", "O 0.912 -1.944 0.871", "O -0.301 -1.031 2.864", "H 2.831 2.801 0.929", "H 1.036 1.392 1.651", "H 0.591 3.262 0.230", "H 2.763 -0.369 -1.037", "H 2.522 1.582 -2.506", "H -0.678 1.586 -2.916", "H -1.936 -0.319 -2.845", "H 0.176 -0.534 -3.742", "H 0.258 -1.438 2.066", "H 0.462 -1.473 0.124", "H -2.135 0.936 1.574", "H -2.228 -0.437 0.817", "H 1.841 -1.665 0.823", "H -0.606 -1.765 3.428", "H -1.154 -0.575 2.423", "H -2.436 -1.115 -1.375"], "the products' complex": ["Si 0.884 1.262 -1.742", "Ge 1.706 -0.913 -1.174", "Si 2.943 -0.670 1.762", "O 1.744 -0.954 0.669", "O -0.917 -1.059 1.467", "O -2.163 -1.394 -0.945", "O -1.961 1.520 1.603", "O -3.186 1.147 -0.841", "H 0.374 1.259 -3.136", "H 1.985 2.251 -1.620", "H -0.206 1.620 -0.805", "H 3.154 -1.203 -1.617", "H 0.777 -2.083 -1.538", "H 4.075 -1.610 1.559", "H 2.370 -0.863 3.115", "H 3.458 0.719 1.637", "H 0.041 -1.007 1.253", "H -1.209 -0.125 1.588", "H -1.475 -1.526 -1.616", "H -1.670 -1.346 -0.085", "H -2.426 1.479 0.731", "H -1.278 2.199 1.488", "H -4.151 1.081 -0.786", "H -2.868 0.218 -0.967"], "saddle 3": ["Si -1.627 -0.887 -3.900", "Ge -0.443 0.339 -2.214", "Si -1.538 -0.366 -0.049", "O 0.571 -1.754 1.352", "O 0.174 -0.873 0.008", "O 0.423 -0.203 3.494", "O 2.104 0.981 0.361", "O 1.735 1.749 2.710", "H -3.089 -0.879 -3.625", "H -1.423 -0.339 -5.270", "H -1.176 -2.305 -3.911", "H 1.067 0.249 -2.563", "H -0.820 1.839 -2.382", "H -1.539 0.385 1.246", "H -2.779 0.313 -0.653", "H -2.124 -1.733 0.104", "H 2.586 1.786 3.183", "H 1.987 1.674 -0.309", "H -0.512 0.033 3.601", "H 0.459 -0.804 2.687", "H 1.376 0.319 0.189", "H 1.929 1.481 1.706", "H 1.163 0.935 3.110", "H 1.497 -1.942 1.123"]}, "run_times": ["search by a learned potential (OrbMol-v2) plus a model of solvation (24 atoms): 864 s on 32 vCPUs (AMD EPYC).", "convergence of saddles, with the descents to their ends, by B3LYP-D4 in C-PCM water, in PySCF, 6 runs (24 atoms): 484 to 1,297 s each on 8 vCPUs (AMD EPYC).", "relaxation of the lowest candidates by B3LYP-D4 in C-PCM water, in PySCF, 3 runs (24 atoms): 301 to 432 s each on 8 vCPUs (AMD EPYC, Intel Xeon).", "vibrations by B3LYP-D4 in C-PCM water, in PySCF, 6 runs (24 atoms): 529 to 809 s each on 16 vCPUs (AMD EPYC, Intel Xeon).", "search by a learned potential (OrbMol-v2) plus a model of solvation, 3 runs (11 to 13 atoms): 19 to 142 s each on 16 vCPUs (AMD EPYC).", "relaxation of the lowest candidates by B3LYP-D4 in C-PCM water, in PySCF, 5 runs (3 to 13 atoms): 17 to 159 s each on 4 vCPUs (AMD EPYC).", "vibrations by B3LYP-D4 in C-PCM water, in PySCF, 5 runs (3 to 13 atoms): 7 to 196 s each on 4 vCPUs (AMD EPYC, Intel Xeon).", "search by a learned potential (OrbMol-v2) plus a model of solvation, 2 runs (3 to 4 atoms): 10 to 60 s each on 4 vCPUs (AMD EPYC).", "def2-TZVPD single points in PySCF, in four functionals in SMD water, and in ωB97M-V also in C-PCM and a vacuum, 11 runs (3 to 24 atoms): 18 to 730 s each on 4 vCPUs (AMD EPYC, Intel Xeon)."]}